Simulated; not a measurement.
{"what": "The passage of one Ar atom from the gas through monolayer 1H-MoS₂ with a vacancy of one Mo and all its six S neighbours.", "series": ["Gases through monolayer 1H-MoS₂ with a vacancy of one Mo and all its six S neighbours (the gas changes)", "Ar through openings in monolayer 1H-MoS₂ (the opening changes)", "Ar through sheets with a vacancy of one metal and all its six chalcogen neighbours (the sheet changes)"], "method": "Plane-wave PAW DFT in VASP 6.6.1, with Gaussian smearing of 0.01 eV, and a correction of the energy for the cell's dipole. Structures, and every value that names no other method, are from r²SCAN+rVV10 on Γ alone, at its own lattice constant. Structures, paths and vibrations are on quicker settings (450 eV, coarser grids and softer datasets), and the values under energies are single points at 500 eV. At each minimum and top the next lower total moment was tried too. So was the next higher, if the free guest and the empty sheet have that much, if moments were opposed, or if the gap for turning a spin was under 1.2 eV. Where a low-lying state had two or more unpaired electrons on separate atoms, one start with those opposed was tried as well. The values of HSE06+D3(BJ), rev-vdW-DF2, RPBE+D3(0) are single points at those structures, from r²SCAN+rVV10's lowest spin state and any of another total within 0.4 eV, and not their own minima or saddles. D3 is added by the library dftd3, with no three-body term. Each value under energies includes the change that r²SCAN+rVV10 gave on a shifted 2×2 k-mesh. The periodic cell is neutral, with one guest, and the sheet free-standing, with no substrate or field. Spin is collinear, with no spin–orbit coupling. Energies are static, with no zero-point or thermal terms, except where they say so.", "search": "The learned potential PET-MAD-S 1.6 proposed the structures. It relaxed the gas from 36 random places and turns within the sheet, each at a fixed height and within 3.4 Å of the defect's middle, and from ten above it. From 3 of the lowest of those in which the gas and the sheet stayed whole, it pulled the gas out to both sides, which gave 3 whole ways through. r²SCAN+rVV10 followed the lowest from end to end, by our own optimiser: each image was relaxed across the path, with a spring to its proposed place, and the saddles of any highest humps were then converged with no spring. A saddle's order was tested only in the gas's own vibrations. Minima were relaxed in r²SCAN+rVV10 with every atom free and the cell fixed. No way was tried on which the gas comes out in pieces or changes atoms with the sheet, and reactions weren't searched for, so a lower route or minimum may exist.", "lab_check": "This kind missed four of its five marks against measurements, in r²SCAN+rVV10, one of them only for want of two rates. The barriers out of bilayer silica's cage for Ar, Kr and Xe are 1% under, 11% over and 22% over those that we infer from release temperatures on Ru (Zhong et al., Adv. Funct. Mater. 29, 1806583), so their rise from Ar to Xe is 57% too steep. Ten wells on graphene are 19% deeper in all than values scaled from graphite's, and neon's twice as deep. Three wells' heights are within 4%. Of twelve measured limits on rates through perfect sheets, ten are met, and for two we have no rate. We found no measured barrier for a known vacancy, boundary or hole, so those are unchecked.", "known_errors": "The search can miss a lower path or minimum. Eight random cases were searched again, harder and from another seed: seven gave the same within 2 meV, and one a top 16% higher. In cells 1.8 times as large, three cases on graphene and h-BN had tops and wells within 7%. The other functionals are at the main one's lattice constant, so part of their spread is strain. In graphene and h-BN, RPBE gains about 0.8 eV for each Å by which the sheet's bonds lengthen in all, which can be most of a low barrier, and rev-vdW-DF2 a third of that. On the chalcogenides that turns the relaxations' noise into up to 0.01 eV, or all of helium's well. ", "definitions": "Energies count from the free, relaxed gas and the empty sheet, unless they say otherwise. The path runs from above the sheet to below it. A height is that of the gas's centre of mass over the sheet's middle plane, as that lies about the opening. A well is a minimum in which the gas is whole, and none of its atoms lies within 1.2 times their covalent radii's sum of one of the sheet's. A minimum that fails that test counts as bonded, but for a noble gas's. The energy that is simply called the well's is that of the lowest before the path's first hump, or where the faces are alike, of any deeper one after its last, whose mirror image would come first. One within the opening is any between the first and last humps, and can lie outside the sheet. The contacts are the shortest, and the tightest for the atoms' covalent radii, and needn't be whole shells. An element's widening is the mean move, away from the gas and within the sheet's plane, of its atom that is nearest to the gas and any up to 0.3 Å further.", "empty_sheet": {"cell": "Mo26S48", "lattice_constant_A": 3.176, "faces_are_alike": true, "widest_straight_channel_radius_to_the_nuclei_A": 3.09, "cell_moment_muB": {"r²SCAN+rVV10": 6.0, "HSE06+D3(BJ)": 6.0, "rev-vdW-DF2": 6.0, "RPBE+D3(0)": 6.0}, "largest_opposed_moments_in_the_atoms'_spheres_muB": {"HSE06+D3(BJ)": [1.12, -0.21]}, "gap_between_the_cells_levels_at_Γ_eV": {"r²SCAN+rVV10": 0.27, "HSE06+D3(BJ)": 0.69}, "about": "It was relaxed from the lowest form that an earlier search, in our DFT code, had found from starts near the plain cut. One whose atoms have hopped to other sites could be lower.", "largest_move_as_the_opening_relaxed_A": 0.31}, "free_gas": {"moment_muB": 0}, "outcome": "In r²SCAN+rVV10 the cell's moment at the top isn't that of the empty sheet and the free gas, so the top and any rate assume that the spin changes freely on the way.", "energies": {"top_over_the_free_gas_eV": {"r²SCAN+rVV10": 0.59, "HSE06+D3(BJ)": 0.46, "rev-vdW-DF2": 0.41, "RPBE+D3(0)": 0.53}, "well_over_the_free_gas_eV": {"r²SCAN+rVV10": -0.147, "HSE06+D3(BJ)": -0.188, "rev-vdW-DF2": -0.131, "RPBE+D3(0)": -0.132}, "top_over_the_well_eV": {"r²SCAN+rVV10": 0.74, "HSE06+D3(BJ)": 0.65, "rev-vdW-DF2": 0.55, "RPBE+D3(0)": 0.66}}, "agreement": {"top_over_the_free_gas": "The 4 functionals span 0.18 eV (31% of r²SCAN+rVV10's value), and agree on the sign.", "well_over_the_free_gas": "The 4 functionals span 0.057 eV (39% of r²SCAN+rVV10's value), and agree on the sign."}, "the_gas's_vibrations_per_cm": {"about": "Harmonic, with the sheet held still, and negative where imaginary. Those under about 100 are within the noise.", "at_the_top": [87, 101], "along_the_path": -47}, "what_zero_point_energy_would_add_to_the_top_eV": 0.012, "rates": {"about": "Passages a second through one opening, from the gas at 1 bar, by harmonic transition-state theory with no tunnelling: the prefactor times exp(−top/kT). The prefactor has the ideal gas's free energy, and its vibrations and zero-point energy, free and at the top, with the sheet held still and soft or imaginary modes taken as at least 50 cm⁻¹. It counts one saddle, however many alike there are, and assumes that the opening is empty, so it's rough, by a factor of ten or more. A method whose rate would exceed that at which the gas arrives at the channel is left out.", "at_25_C": {"the_gas's_entropy_J_per_mol_K": 155, "log10_of_arrivals_per_s": 8.9, "log10_of_the_prefactor_per_s": 6.5, "log10_of_the_rate_per_s": {"r²SCAN+rVV10": -3.5, "HSE06+D3(BJ)": -1.3, "rev-vdW-DF2": -0.5, "RPBE+D3(0)": -2.5}, "spread_in_decades": 3.0}, "at_400_C": {"the_gas's_entropy_J_per_mol_K": 172, "log10_of_arrivals_per_s": 8.7, "log10_of_the_prefactor_per_s": 6.7, "log10_of_the_rate_per_s": {"r²SCAN+rVV10": 2.2, "HSE06+D3(BJ)": 3.2, "rev-vdW-DF2": 3.6, "RPBE+D3(0)": 2.7}, "spread_in_decades": 1.3}}, "well_before_the_top": {"height_A": 3.31, "from_the_axis_A": 0.02, "closest_contacts_A": ["Ar to S 3.81", "Ar to S 3.81", "Ar to S 3.84", "Ar to Mo 4.52", "Ar to Mo 4.52", "Ar to Mo 4.53"], "bader_charge_e": -0.02, "largest_move_of_a_sheet_atom_A": 0.01, "cell_moment_muB": {"r²SCAN+rVV10": 6.0, "HSE06+D3(BJ)": 6.0, "rev-vdW-DF2": 6.0, "RPBE+D3(0)": 6.0}, "largest_opposed_moments_in_the_atoms'_spheres_muB": {"HSE06+D3(BJ)": [1.12, -0.2]}, "gap_between_the_cells_levels_at_Γ_eV": {"r²SCAN+rVV10": 0.26, "HSE06+D3(BJ)": 0.69}}, "top_of_the_path": {"height_A": -0.63, "from_the_axis_A": 0.1, "closest_contacts_A": ["Ar to Mo 3.13", "Ar to Mo 3.17", "Ar to Mo 3.19", "Ar to Mo 3.29", "Ar to Mo 3.30", "Ar to Mo 3.34"], "bader_charge_e": -0.09, "widening_A": {"Mo": 0.07}, "largest_move_of_a_sheet_atom_A": 0.13, "cell_moment_muB": {"r²SCAN+rVV10": 2.0, "HSE06+D3(BJ)": 2.0, "rev-vdW-DF2": 0.0, "RPBE+D3(0)": 0.0}, "largest_opposed_moments_in_the_atoms'_spheres_muB": {"r²SCAN+rVV10": [0.86, -0.55], "HSE06+D3(BJ)": [1.19, -0.98], "rev-vdW-DF2": [0.33, -0.33], "RPBE+D3(0)": [0.42, -0.4]}, "gap_between_the_cells_levels_at_Γ_eV": {"r²SCAN+rVV10": 0.31, "HSE06+D3(BJ)": 0.82}, "energy_of_deforming_the_sheet_alone_eV": 0.19}, "path": {"about": "In r²SCAN+rVV10 on the quicker settings and the coarser mesh, with the smearing's entropy. Here energies count from the first image, in which the gas is already near the sheet, at about -0.08 eV from the free gas. The images include the saddles that were climbed. The others are only roughly relaxed, on springs, and can lie a few per cent over those. Of two humps that mirror each other only one was climbed. ", "images_height_A": [4.57, 4.18, 3.79, 3.41, 3.02, 2.63, 2.24, 1.86, 1.47, 1.12, 0.73, 0.35, -0.05, -0.34, -0.63, -1.1, -1.47, -1.86, -2.24, -2.63, -3.02, -3.41, -3.79, -4.18, -4.57], "images_eV": [0.0, -0.02, -0.05, -0.07, -0.06, -0.01, 0.09, 0.24, 0.44, 0.55, 0.59, 0.59, 0.58, 0.58, 0.59, 0.55, 0.44, 0.25, 0.09, -0.01, -0.06, -0.07, -0.05, -0.02, 0.0], "images_cell_moment_muB": [6.0, 6.0, 6.0, 6.0, 6.0, 6.0, 6.0, 6.0, 6.0, 0.0, 0.0, 2.0, 2.0, 2.0, 2.0, 0.0, 6.0, 6.0, 6.0, 6.0, 6.0, 6.0, 6.0, 6.0, 6.0], "saddles": [{"height_A": -0.05, "eV": 0.58}, {"height_A": -0.63, "eV": 0.59}]}, "structures": {"about": "Cartesian positions in Å, from r²SCAN+rVV10, of the guest and then of 24 of the sheet's atoms about its way.", "cell": [[14.29, 8.25, 0.0], [-14.29, 8.25, 0.0], [0.0, 0.0, 17.0]], "empty": ["Mo 3.09 -0.19 0.00", "S 4.69 -0.92 1.57", "S 4.69 -0.92 -1.57", "S -2.93 1.67 1.52", "S -2.93 1.67 -1.52", "Mo -1.40 2.75 0.00", "S -1.55 4.52 1.56", "S -1.55 4.52 -1.56", "Mo 1.40 2.75 0.00", "S 2.93 1.67 1.52", "S 2.93 1.67 -1.52", "S 1.55 4.52 1.56", "S 1.55 4.52 -1.56", "Mo -1.74 -2.59 0.00", "S 0.00 -3.36 1.51", "S 0.00 -3.36 -1.51", "Mo 1.74 -2.59 0.00", "S 3.16 -3.60 1.58", "S 3.16 -3.60 -1.58", "S -3.16 -3.60 1.58", "S -3.16 -3.60 -1.58", "S -4.69 -0.92 1.57", "S -4.69 -0.92 -1.57", "Mo -3.09 -0.19 0.00"], "well_before_the_top": ["Ar 0.00 0.02 3.31", "Mo 3.09 -0.19 0.00", "S 4.69 -0.92 1.57", "S 4.69 -0.92 -1.57", "S -2.93 1.67 1.52", "S -2.93 1.67 -1.52", "Mo -1.40 2.75 0.00", "S -1.55 4.52 1.56", "S -1.55 4.52 -1.56", "Mo 1.40 2.75 0.00", "S 2.93 1.67 1.52", "S 2.93 1.67 -1.52", "S 1.55 4.52 1.56", "S 1.55 4.52 -1.56", "Mo -1.73 -2.59 0.00", "S 0.00 -3.36 1.51", "S 0.00 -3.36 -1.51", "Mo 1.73 -2.59 0.00", "S 3.16 -3.60 1.57", "S 3.16 -3.60 -1.57", "S -3.16 -3.60 1.57", "S -3.16 -3.60 -1.57", "S -4.69 -0.92 1.57", "S -4.69 -0.92 -1.57", "Mo -3.09 -0.19 0.00"], "top_of_the_path": ["Ar -0.05 -0.09 -0.64", "Mo 3.18 -0.22 0.00", "S 4.73 -0.95 1.59", "S 4.73 -0.95 -1.59", "S -2.88 1.65 1.49", "S -2.92 1.69 -1.50", "Mo -1.37 2.85 0.01", "S -1.55 4.56 1.59", "S -1.54 4.56 -1.58", "Mo 1.39 2.86 0.01", "S 2.91 1.68 1.51", "S 2.94 1.70 -1.50", "S 1.54 4.57 1.59", "S 1.54 4.57 -1.58", "Mo -1.84 -2.58 -0.02", "S 0.00 -3.32 1.48", "S 0.00 -3.39 -1.51", "Mo 1.79 -2.62 -0.01", "S 3.17 -3.62 1.58", "S 3.18 -3.62 -1.59", "S -3.19 -3.59 1.58", "S -3.21 -3.61 -1.61", "S -4.71 -0.97 1.58", "S -4.73 -0.97 -1.61", "Mo -3.16 -0.30 -0.02"]}, "run_times": ["r²SCAN+rVV10 relaxations of the perfect sheet's unit in VASP, at eight lattice constants (3 atoms): 1,317 s on 8 vCPUs (AMD EPYC).", "r²SCAN+rVV10 relaxation in VASP, with any trials of other spin states, 4 runs (74 to 75 atoms): 7,431 to 12,097 s each on 32 vCPUs (AMD EPYC).", "a search for resting places and paths, by the learned potential PET-MAD-S 1.6 (75 atoms): 206 s on 8 vCPUs (Intel Xeon).", "r²SCAN+rVV10 relaxation of one image across its path, in VASP, 43 runs (75 atoms): 1,000 to 9,867 s each on 16 vCPUs (AMD EPYC, Intel Xeon).", "r²SCAN+rVV10 search for a saddle in VASP, with the guest's vibrations and any trials of other spin states there, 4 runs (75 atoms): 6,923 to 16,725 s each on 32 vCPUs (AMD EPYC, Intel Xeon).", "single points in VASP, with any trials of other spin states, by r²SCAN+rVV10, rev-vdW-DF2, RPBE+D3(0), 3 runs (74 to 75 atoms): 23,780 to 38,340 s each on 16 vCPUs (AMD EPYC).", "a hybrid's single point in VASP, with no result as it passed its time limit: 54,004 s on 32 vCPUs (AMD EPYC).", "single points in VASP, with any trials of other spin states, by r²SCAN+rVV10, HSE06+D3(BJ) (75 atoms): 32,288 s on 60 vCPUs (AMD EPYC).", "single points in VASP, with any trials of other spin states, by r²SCAN+rVV10, HSE06+D3(BJ), 2 runs (74 to 75 atoms): 25,166 to 31,167 s each on 32 vCPUs (AMD EPYC).", "single points in VASP, with any trials of other spin states, by r²SCAN+rVV10 (74 atoms): 18,196 s on 16 vCPUs (Intel Xeon).", "single points in VASP, with any trials of other spin states, by r²SCAN+rVV10, rev-vdW-DF2, RPBE+D3(0) (1 atoms): 309 s on 8 vCPUs (AMD EPYC).", "single points in VASP, with any trials of other spin states, by r²SCAN+rVV10, HSE06+D3(BJ) (1 atoms): 159 s on 8 vCPUs (AMD EPYC).", "single points in VASP, with any trials of other spin states, by r²SCAN+rVV10 (1 atoms): 88 s on 8 vCPUs (AMD EPYC)."]}